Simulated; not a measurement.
{"material": "amorphous SiO₂/largely crystalline HfO₂ with an oxide layer of In, at 3.6×10¹⁴ cations/cm²", "family": "thinner and thicker dipole layers between amorphous silica and largely crystalline hafnia", "design": {"dopant": "In", "codopant": null, "share": 50, "cations": 4}, "added_cations_1e14_per_cm2": {"In": 3.63}, "method": "Learned potentials made this structure. NEP89 quenched the two films, and PET-MAD relaxed them, and then, with every mass set to 25 u, melted the middle of the stack at 5000 K, held it at 3200 K for 4.5 ps, cooled it to 1400 K in 9 ps and then to 100 K, and relaxed it. r²SCAN at 500 eV (PAW, Γ point, dipole correction) then relaxed it for up to 12 steps, towards 0.12 eV/Å. Atoms tagged 0 stayed where the potentials put them, and those tagged 2 moved as one body. The undoped stacks' and crystalline oxides' values were calculated beforehand in the DFT code, with the same PAW files. A threshold shift is the vacuum step of a blank, which is the same stack with a layer of HfO₂, less this stack's. The blank's layer has as many cations as this one. What HSE06 adds to the blank is taken from a blank with eight. No cell was tested for whether bonds still join the silica to the hafnia.", "check_against_measurements": "At this dose the method failed its check. With La, Al and Y, mean shifts from the blank were 0.165 V off, where predicting no shift gives 0.166, though the three came out in the measured order. From the stack with no layer, which wasn't the check's zero, they were 0.05 V off. The measured values were interpolated or scaled from other doses, and the other elements and quantities are unchecked at this one. No measured shift was compared for In.", "limits": "There is no silicon channel, gate metal or fixed charge, and the layer was put at the interface by hand. The potentials have no explicit long-range electrostatics. PET-MAD's energies favour large dipoles more than r²SCAN's do, so it probably exaggerates differences between layers. The slab's free faces can set its gap. The melt's height is fixed by an assumed volume for each oxide, which the added thickness mostly repeats.", "note": "This is one small glass. Its step scatters from glass to glass by 0.6 to 1.2 V, depending on the layer, so only the mean of many is a prediction. A state's shares are as the DFT code divides it among the atoms, and another division would give other shares.", "zero_of_the_shifts": "The blank only adds HfO₂ to HfO₂, which should shift nothing, yet its vacuum step lies 0.21 ± 0.05 V from that of the stack with no layer, for an unknown cause. So the zero of these shifts is unsure by about that much, and those from the blank were mostly more negative than the measured ones. This layer's mean shift is negative from the blank and positive from the stack with no layer, so the calculation doesn't show which way it moves a threshold.", "threshold_shift_of_all_cells_V": {"mean": -0.152, "standard_error": 0.062, "cells": 127, "mean_from_the_stack_with_no_layer": 0.06}, "r2SCAN": {"vacuum_step_hafnia_less_silica_eV": -0.814, "slab_gap_eV": 3.106, "highest_filled_state_shares": {"O": 0.95, "Si": 0.0, "Hf": 0.05, "In": 0.0}, "lowest_empty_state_shares": {"O": 0.5, "Si": 0.01, "Hf": 0.17, "In": 0.33}, "threshold_shift_V": 0.007, "largest_force_left_eV_per_angstrom": 0.078, "dopants": {"In": {"effective_coordination_number": 4.98, "oxygen_bond_angstrom": 2.16, "share_of_its_oxygens_on_Si": 0.06, "share_of_its_oxygens_on_Hf": 0.94}}, "Si_O_Si_bridges": 47, "oxygens_on_one_Si": 3, "O_O_bonds": 0}, "HSE06_on_that_structure": {"vacuum_step_hafnia_less_silica_eV": -0.862, "slab_gap_eV": 4.166}, "structure_from_the_learned_potentials": {"cell_angstrom": [10.5, 10.5, 28.0], "elements": "O Si Si O O Si Si O O Si O O Si O O O O O Si O O O O O O O O O Si O O Si O O O Si Si O O O Si O O O Si O O Si O O Si Si Si O Si O O O O Si O O Si Si Si O Si Si O O O O Hf Hf O Hf Hf O O O Hf Hf O O O O O O O O O O Hf O O O Hf Hf Hf O O O O O O Hf O Hf O O O O O O O O O Hf Hf Hf O O O Hf O O O Hf O O Hf Hf Hf O O Hf O O Hf O O Hf O Hf O In In O O O O O In In", "tags": "1000101111101001001100001010101011101111000010000101110001101010001001101211121122121222121222211212211122211212112222212111111212112122221111221111111111", "positions_angstrom": [[10.432, 0.009, 10.132], [2.773, 7.508, 6.159], [5.548, 6.995, 6.963], [3.584, 1.217, 7.904], [2.674, 1.806, 10.174], [3.217, 6.475, 8.67], [10.441, 4.87, 10.613], [2.661, 2.844, 12.519], [4.32, 10.195, 10.194], [4.711, 10.01, 11.784], [8.249, 2.533, 9.274], [2.497, 7.604, 7.759], [2.465, 1.307, 13.103], [8.548, 8.969, 6.001], [0.393, 4.509, 6.738], [3.819, 0.549, 12.612], [6.854, 7.806, 7.475], [10.115, 5.268, 9.101], [3.956, 1.12, 9.465], [9.638, 6.071, 14.626], [9.142, 8.653, 8.572], [6.147, 5.694, 6.202], [2.276, 0.732, 5.772], [8.913, 0.657, 7.538], [1.257, 3.963, 10.641], [10.33, 0.14, 5.394], [1.053, 0.746, 12.443], [8.212, 4.478, 7.445], [0.006, 10.231, 11.746], [4.796, 1.503, 5.622], [9.162, 4.106, 11.243], [2.027, 4.667, 6.692], [2.759, 6.73, 10.213], [8.925, 10.416, 12.195], [5.265, 2.033, 9.81], [0.05, 9.358, 8.992], [5.324, 3.654, 9.645], [4.413, 8.499, 12.319], [6.302, 10.23, 12.121], [2.171, 7.066, 12.576], [6.69, 4.342, 6.902], [7.545, 0.778, 5.278], [4.416, 7.71, 6.007], [2.776, 3.269, 6.282], [7.587, 0.468, 11.45], [5.593, 3.934, 8.044], [2.401, 5.958, 5.724], [9.656, 5.201, 7.553], [9.346, 6.672, 6.942], [7.551, 2.063, 11.736], [8.824, 0.057, 6.006], [2.649, 3.24, 10.942], [1.406, 7.369, 11.007], [0.896, 8.181, 9.688], [1.202, 10.078, 6.099], [2.55, 5.073, 8.18], [4.798, 6.534, 8.324], [0.218, 6.25, 11.419], [3.931, 4.121, 10.368], [6.364, 1.635, 6.035], [6.608, 4.2, 10.479], [6.475, 1.238, 7.617], [7.912, 3.253, 10.698], [3.366, 1.736, 6.389], [7.773, 1.135, 8.601], [0.888, 9.844, 7.69], [3.278, 7.977, 13.342], [8.456, 7.984, 7.267], [6.737, 3.186, 5.79], [3.736, 7.332, 14.785], [7.525, 0.142, 9.857], [1.851, 8.677, 5.506], [4.626, 3.76, 18.359], [4.605, 2.231, 22.296], [10.114, 1.437, 15.565], [9.923, 0.772, 17.341], [2.588, 9.071, 15.846], [2.854, 1.083, 22.72], [2.364, 9.216, 13.884], [9.527, 8.923, 14.368], [2.852, 10.149, 21.193], [6.357, 10.147, 21.191], [4.575, 5.283, 16.834], [4.605, 3.484, 20.714], [0.903, 1.773, 18.328], [6.357, 8.774, 22.661], [9.855, 8.773, 22.672], [8.116, 8.736, 20.71], [8.295, 1.801, 18.064], [2.852, 6.335, 22.722], [6.427, 10.128, 18.925], [4.605, 0.76, 20.905], [9.852, 4.894, 21.197], [8.104, 6.012, 20.902], [6.356, 1.082, 22.719], [2.84, 10.073, 19.105], [8.145, 8.626, 18.598], [4.604, 7.482, 22.293], [7.737, 9.465, 15.03], [1.096, 8.736, 20.71], [8.107, 3.486, 20.712], [1.186, 7.437, 15.621], [6.322, 4.688, 19.12], [10.273, 3.839, 16.814], [1.104, 0.763, 20.904], [2.851, 4.895, 21.2], [4.603, 6.009, 20.907], [1.129, 3.852, 18.527], [1.239, 10.045, 16.947], [6.356, 3.524, 22.667], [8.046, 5.363, 17.019], [8.107, 0.763, 20.901], [4.037, 10.182, 16.686], [9.831, 9.879, 19.062], [1.103, 3.485, 20.717], [2.85, 8.775, 22.661], [6.354, 6.334, 22.72], [8.107, 2.23, 22.295], [6.354, 4.896, 21.196], [8.011, 3.826, 18.391], [4.606, 8.734, 20.71], [6.341, 3.107, 17.212], [6.368, 7.663, 18.174], [9.987, 5.854, 16.567], [1.872, 4.749, 14.93], [4.592, 1.709, 18.311], [9.792, 4.628, 19.12], [8.106, 7.482, 22.292], [8.37, 9.774, 16.92], [9.85, 3.522, 22.671], [2.748, 5.931, 16.154], [2.79, 1.059, 17.667], [1.101, 7.483, 22.294], [2.936, 4.609, 19.163], [9.851, 6.33, 22.722], [9.855, 10.144, 21.195], [9.854, 1.079, 22.722], [1.102, 6.01, 20.906], [6.43, 1.111, 17.356], [9.721, 7.454, 17.98], [2.966, 7.812, 17.546], [0.202, 7.493, 13.845], [2.854, 3.524, 22.672], [1.104, 2.229, 22.299], [2.373, 1.406, 14.711], [4.617, 8.86, 18.531], [1.068, 2.917, 15.348], [2.693, 3.08, 17.161], [6.582, 0.533, 15.498], [6.783, 7.845, 15.259], [0.459, 8.677, 12.012], [1.316, 5.706, 17.55], [6.301, 6.354, 16.552], [1.056, 8.479, 18.572]]}, "structure_after_r2SCAN": {"cell_angstrom": [10.5, 10.5, 28.0], "elements": "O Si Si O O Si Si O O Si O O Si O O O O O Si O O O O O O O O O Si O O Si O O O Si Si O O O Si O O O Si O O Si O O Si Si Si O Si O O O O Si O O Si Si Si O Si Si O O O O Hf Hf O Hf Hf O O O Hf Hf O O O O O O O O O O Hf O O O Hf Hf Hf O O O O O O Hf O Hf O O O O O O O O O Hf Hf Hf O O O Hf O O O Hf O O Hf Hf Hf O O Hf O O Hf O O Hf O Hf O In In O O O O O In In", "tags": "1000101111101001001100001010101011101111000010000101110001101010001001101211121122121222121222211212211122211212112222212111111212112122221111221111111111", "positions_angstrom": [[10.451, 0.022, 10.126], [2.773, 7.508, 6.159], [5.548, 6.995, 6.963], [3.584, 1.217, 7.904], [2.702, 1.825, 10.179], [3.217, 6.475, 8.67], [10.462, 4.881, 10.609], [2.664, 2.854, 12.537], [4.357, 10.21, 10.144], [4.759, 10.039, 11.729], [8.258, 2.534, 9.266], [2.497, 7.604, 7.759], [2.519, 1.297, 13.107], [8.548, 8.969, 6.001], [0.393, 4.509, 6.738], [3.883, 0.601, 12.55], [6.854, 7.806, 7.475], [10.115, 5.268, 9.101], [3.977, 1.145, 9.456], [9.702, 6.216, 14.595], [9.142, 8.653, 8.572], [6.147, 5.694, 6.202], [2.276, 0.732, 5.772], [8.913, 0.657, 7.538], [1.276, 3.97, 10.645], [10.33, 0.14, 5.394], [1.089, 0.766, 12.447], [8.212, 4.478, 7.445], [0.041, 10.258, 11.744], [4.796, 1.503, 5.622], [9.187, 4.11, 11.241], [2.027, 4.667, 6.692], [2.773, 6.735, 10.205], [8.952, 10.443, 12.2], [5.285, 2.053, 9.81], [0.05, 9.358, 8.992], [5.34, 3.672, 9.648], [4.469, 8.515, 12.206], [6.337, 10.26, 12.105], [2.216, 7.119, 12.538], [6.69, 4.342, 6.902], [7.545, 0.778, 5.278], [4.416, 7.71, 6.007], [2.776, 3.269, 6.282], [7.617, 0.494, 11.441], [5.593, 3.934, 8.044], [2.401, 5.958, 5.724], [9.656, 5.201, 7.553], [9.346, 6.672, 6.942], [7.58, 2.083, 11.727], [8.824, 0.057, 6.006], [2.667, 3.252, 10.957], [1.422, 7.382, 10.99], [0.9, 8.175, 9.665], [1.202, 10.078, 6.099], [2.55, 5.073, 8.18], [4.798, 6.534, 8.324], [0.25, 6.259, 11.405], [3.954, 4.131, 10.389], [6.364, 1.635, 6.035], [6.632, 4.218, 10.466], [6.475, 1.238, 7.617], [7.934, 3.271, 10.687], [3.366, 1.736, 6.389], [7.773, 1.135, 8.601], [0.888, 9.844, 7.69], [3.354, 8.023, 13.258], [8.456, 7.984, 7.267], [6.737, 3.186, 5.79], [3.855, 7.429, 14.693], [7.553, 0.143, 9.856], [1.851, 8.677, 5.506], [4.812, 3.971, 18.229], [4.77, 2.48, 22.153], [10.255, 1.637, 15.406], [10.098, 0.978, 17.197], [2.712, 9.23, 15.736], [3.019, 1.332, 22.577], [2.472, 9.299, 13.764], [9.721, 9.084, 14.357], [3.017, 10.398, 21.05], [6.522, 10.396, 21.048], [4.763, 5.475, 16.711], [4.77, 3.733, 20.571], [1.106, 1.968, 18.147], [6.522, 9.023, 22.518], [10.02, 9.022, 22.529], [8.281, 8.985, 20.566], [8.492, 2.021, 17.939], [3.017, 6.584, 22.578], [6.592, 10.368, 18.792], [4.77, 1.008, 20.762], [10.017, 5.142, 21.054], [8.269, 6.261, 20.758], [6.521, 1.331, 22.576], [3.013, 10.324, 18.941], [8.303, 8.859, 18.467], [4.769, 7.731, 22.15], [7.907, 9.704, 14.878], [1.261, 8.985, 20.566], [8.272, 3.735, 20.569], [1.322, 7.572, 15.558], [6.477, 4.922, 18.988], [10.434, 4.022, 16.702], [1.269, 1.012, 20.761], [3.016, 5.144, 21.056], [4.768, 6.258, 20.763], [1.3, 4.037, 18.404], [1.358, 10.2, 16.819], [6.521, 3.773, 22.524], [8.186, 5.594, 16.95], [8.272, 1.012, 20.758], [4.194, 10.33, 16.515], [9.987, 10.12, 18.927], [1.268, 3.734, 20.574], [3.015, 9.024, 22.518], [6.519, 6.583, 22.577], [8.272, 2.478, 22.152], [6.519, 5.145, 21.053], [8.169, 4.035, 18.29], [4.77, 8.983, 20.566], [6.538, 3.32, 17.105], [6.535, 7.903, 18.033], [10.129, 6.041, 16.528], [1.984, 4.952, 14.791], [4.759, 1.916, 18.111], [9.963, 4.864, 18.97], [8.271, 7.731, 22.149], [8.501, 10.019, 16.788], [10.015, 3.771, 22.528], [2.904, 6.057, 16.078], [2.979, 1.271, 17.44], [1.266, 7.732, 22.151], [3.111, 4.808, 19.017], [10.016, 6.579, 22.579], [10.02, 10.393, 21.052], [10.019, 1.328, 22.579], [1.267, 6.259, 20.763], [6.642, 1.325, 17.21], [9.868, 7.687, 17.872], [3.136, 7.99, 17.42], [0.306, 7.588, 13.83], [3.019, 3.773, 22.529], [1.268, 2.478, 22.156], [2.483, 1.422, 14.724], [4.78, 9.082, 18.387], [1.198, 3.116, 15.203], [2.856, 3.326, 16.977], [6.775, 0.789, 15.341], [6.939, 8.097, 15.119], [0.491, 8.703, 11.97], [1.471, 5.899, 17.468], [6.464, 6.59, 16.412], [1.225, 8.692, 18.45]]}, "run_times": ["melt and quench of 2 cells with the learned potential PET-MAD, 64 runs (154 atoms): 1,990 to 5,156 s each on 4 vCPUs (AMD EPYC, Intel Xeon).", "r²SCAN relaxation, 127 runs (154 atoms): 94 to 569 s each on 16 vCPUs (AMD EPYC, Intel Xeon).", "HSE06 single point, 4 runs (154 atoms): 332 to 412 s each on 16 vCPUs (AMD EPYC)."]}